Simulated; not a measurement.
{"formula": "Ba2Ni", "space_group": "C2/m", "property": "electric field gradients and quadrupole couplings", "method": {"name": "r²SCAN+rVV10", "program": "our DFT code", "known_error": "These runs use our DFT code's usual PAW data, as the ground state did."}, "notes": ["The gradients are for atoms at rest. Vzz is the tensor's principal value of largest size. A coupling is the size of eQVzz/h, for the isotope's tabulated quadrupole moment Q (Stone, IAEA, INDC(NDS)-0833, 2021). A site's number counts its element's sites in the structure's order.", "The gradients are those of the magnetic state, whose order, uneven filling of the orbitals or slight distortion can give a site a gradient or an asymmetry that the structure's symmetry forbids. Where it makes a site's atoms differ, the largest is given. An NQR line leaves out the hyperfine field of that order, which would split it.", "The remaining notes are on the crystal's structure and ground state.", "r²SCAN+rVV10 can give a metal moments that are too large, or that the real one lacks, and can choose the wrong order."], "caution": "Some of these results are doubtful; see the notes after them.", "values": {"sites": {"Ba1": {"Vzz_1e21_V_per_m2": -4.34, "asymmetry": 0.46, "Vzz_axis": "at 21° to its shortest bond (to Ni)", "isotope": "137Ba", "quadrupole_coupling_size_MHz": 24.8, "highest_NQR_line_MHz": 12.8}, "Ba2": {"Vzz_1e21_V_per_m2": -5.43, "asymmetry": 0.57, "Vzz_axis": "towards a neighbouring Ni", "isotope": "137Ba", "quadrupole_coupling_size_MHz": 31.0, "highest_NQR_line_MHz": 16.3}, "Ni": {"Vzz_1e21_V_per_m2": 1.21, "asymmetry": 0.19, "isotope": "61Ni", "quadrupole_coupling_size_MHz": 4.74, "highest_NQR_line_MHz": 2.39}}}, "structure": {"cell": {"a": 16.408, "b": 4.314, "c": 7.552, "beta": 103.13}, "sites": [["Ba", "4i", 0.094, 0, 0.2698], ["Ba", "4i", 0.3389, 0, 0.2312], ["Ni", "4i", 0.2563, 0, 0.5522]], "relaxed_in": "r²SCAN+rVV10", "starting_structure": "a calculated one from the Alexandria database"}, "ground_state": {"method": "r²SCAN+rVV10", "program": "our DFT code", "energy_above_hull_meV_per_atom": null, "magnetic_order": "antiferromagnetic"}, "notes_on_the_results": {"notes": ["The gradient at Ni is less sure than the known error says. In our repeats of gradients over 0.3 × 10²¹ V/m² that passed our other checks, our DFT code's and VASP's sizes differed by over a quarter at 17 of 48 sites of Ni, against 4% of the sites of most other elements.", "At Ni, a coarser mesh of k-points may change the gradient by up to a quarter, or by 0.04 × 10²¹ V/m² where it is small.", "The remaining notes are on the crystal's structure and ground state.", "Learned potentials relaxed some other structures of this formula and put them higher, and DFT didn't calculate them, so one may still be lower.", "We don't give the energy above the hull, which is in doubt."]}, "run_times": {"this_property": ["Our DFT code, r²SCAN+rVV10 single point with electric field gradients (12 atoms, 400 k-points, spin-polarised): 1.8 min on 16 vCPUs (Intel Xeon).", "Our DFT code, r²SCAN+rVV10 single point with electric field gradients on a coarser k-mesh as a check (12 atoms, 180 k-points, spin-polarised): 1.7 min on 16 vCPUs (Intel Xeon).", "Together these used 55 vCPU-minutes."]}}